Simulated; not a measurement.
{"formula": "Na2SiH6", "space_group": "Fm-3m", "property": "band gap", "method": {"name": "HSE06, without phonons or spin–orbit coupling, but for the values that name the coupling", "program": "dft", "known_error": "In our tests on 150 semiconductors to which it gave 1 to 4 eV, HSE06 missed the measured gap by 0.3 eV on average, and was up to about 1 eV too narrow in ionic ones."}, "values": {"band_gap_eV": 2.53, "gap_type": "indirect", "valence_top_at": "X", "conduction_bottom_at": "Γ", "least_direct_gap_eV": 3.02, "least_direct_gap_at": "Γ", "band_gap_with_spin_orbit_eV": 2.53}, "structure": {"cell": {"a": 7.059}, "sites": [["Na", "8c", 0.25, 0.25, 0.25], ["Si", "4a", 0, 0, 0], ["H", "24e", 0.2266, 0, 0]], "relaxed_in": "r²SCAN", "starting_structure": "a calculated one, made by putting other elements into a structure from the Materials Project or the Crystallography Open Database and relaxing it with the learned potential PET-OMat"}, "ground_state": {"method": "r²SCAN", "program": "dft", "energy_above_hull_meV_per_atom": 0, "band_gap_eV": 2.0, "magnetic_order": "none"}, "notes_on_the_results": {"notes": ["Spin–orbit coupling doesn't change the gap in r²SCAN on this structure, and so is taken not to change HSE06's."]}, "run_times": {"this_property": ["HSE06 single point with band energies (9 atoms, 5×5×5 k-mesh, bands at 1 k-point): 6 s on 16 vCPUs (Intel Xeon).", "r²SCAN+SOC single point with band energies (9 atoms, 5×5×5 k-mesh, with a search for the band edges over many further k-points): 5 s on 16 vCPUs (AMD EPYC).", "Together these used 2.9 vCPU-minutes.", "Of these, the runs added for a study of the band edges with spin–orbit coupling (methods run: r²SCAN+SOC) used 80 vCPU-seconds.", "A calculation may also rest on runs that weren't added for it."]}}